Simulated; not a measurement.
{"formula": "AgCrS2", "space_group": "R-3m", "property": "band gap and magnetic moments under pressure", "method": {"name": "r²SCAN, from cells of slightly less and more volume with the shape and atoms relaxed, at 0 K", "program": "dft", "known_error": "In our tests of r²SCAN on nine mostly stiff crystals without moments, the gap's dE/d ln V was on average 1.0 eV from the measured one and its dE/dP 7 meV per GPa, though a soft crystal's error per GPa can be many times that, and those tests say nothing of a magnet's slopes."}, "notes": ["The remaining notes are on the crystal's structure and ground state.", "r²SCAN can choose the wrong magnetic order, or give one to a crystal that really has none."], "caution": "Some of these results are doubtful; see the notes after them.", "values": {"gap_slope_with_pressure_meV_per_GPa": null, "gap_slope_with_log_volume_eV": null, "least_direct_gap_slope_with_log_volume_eV": 1.54, "log_moment_slope_with_log_volume": 0.48, "hydrostatic_bulk_modulus_GPa": 70.7}, "structure": {"cell": {"a": 3.528, "c": 21.802}, "sites": [["Ag", "3a", 0, 0, 0], ["Cr", "3b", 0, 0, 0.5], ["S", "6c", 0, 0, 0.1083]], "relaxed_in": "r²SCAN", "starting_structure": "a calculated one from the Alexandria database"}, "ground_state": {"method": "r²SCAN", "program": "dft", "energy_above_hull_meV_per_atom": 0, "band_gap_eV": 1.35, "magnetic_order": "antiferromagnetic"}, "notes_on_the_results": {"notes": ["With 2% less and more volume (steps of 0.02 in ln V), and the shape and atoms relaxed, in the same magnetic order, the pressure changes by +1.47 and −1.36 GPa, which is a bulk modulus of 70.7 GPa. Each 1% of volume changes a by 0.45% and c by 0.09%.", "The r²SCAN gap changes by −41 meV when squeezed and by +31 meV when stretched. Those make no single slope. The squeezed side alone gives a dE/d ln V of 2.05 eV and the stretched side 1.57, and neither counts as a result.", "The least direct gap changes by −35 meV when squeezed and by +27 meV when stretched, so its dE/d ln V is 1.54 eV and its dE/dP is −21.8 meV per GPa.", "The integral of the spin density's size, which is 0.84 μB per atom, changes by −0.94% when squeezed and by +0.96% when stretched, so d ln m/d ln V is 0.48.", "The remaining notes are on the crystal's structure and ground state.", "Without a U, the gap in r²SCAN of a compound with moments on an open d shell can be several times too narrow."]}, "run_times": {"this_property": ["r²SCAN relaxation in a fixed cell, 5 runs (8 atoms, 242 k-points, spin-polarised): from 8 s (1 step) to 10 s (2 steps) on 16 vCPUs (AMD EPYC), summing to 47 s.", "r²SCAN single point with band energies, 3 runs (8 atoms, 242 k-points, spin-polarised): from 12 s to 15 s (both of those: bands at 23 k-points) on 4 vCPUs (AMD EPYC), summing to 40 s.", "Together these used 15 vCPU-minutes."]}}